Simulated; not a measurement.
{"step": "Ru(C2H5)Cp(CO)2* → Ru(C2H5)Cp(CO)* + CO*", "covered_by": "(Cp)*, 3 in the cell, or 1.8 a nm²", "abbreviations": {"Cp": "cyclopentadienyl, C5H5"}, "face": "Ru(10-15)", "about": "Part of a network of reactions for the thermal atomic layer deposition of Ru on itself. The slab was cut from the crystal at rev-vdW-DF2's lattice (a = 2.711, c = 4.276 Å), and is 7.2 Å thick, with its lowest 50% of atoms held. It has narrow (0001) terraces, between steps of both close-packed sorts. In rev-vdW-DF2's tests of this slab with Cl, CO and an adatom, a finer k-mesh than the energies' moved an energy of adsorption by up to 0.01 eV (0.6%), a wider cell (where the site was the same) by 0.01 eV (0.6%), and more held layers by 0.13 eV (7.0%), where the percentages are of those energies' mean size.", "method": "Plane-wave PAW DFT in our DFT code. rev-vdW-DF2 made the structures and vibrations, from starts that learned potentials proposed, and r²SCAN+rVV10, optB88-vdW and RPBE are single points on those structures. optB88-vdW is close kin to rev-vdW-DF2, so their agreement shows little. RPBE has no dispersion, so it binds large fragments too weakly, to the slab and to each other. A star marks what is adsorbed. Energies are electronic, with no zero-point energy unless they say so. PET-MAD ran with D3 dispersion. The slab is Ru100, with its lowest 50 atoms held, in a cell of 1.69 nm² by 25 Å, with a dipole correction. Its k-mesh is 2×2 shifted for structures and 2×2 shifted for energies, which are extrapolated from a Gaussian smearing of 0.2 eV. Each energy had a search for lower electronic states. rev-vdW-DF2's also tested for a magnet, and the other methods have spin only where it found one. In a bond or a structure the slab's atoms are marked (s) and the layer's (l), and z is from the slab's highest atom under the layer alone. Atoms count as bonded within 1.22 times the sum of their covalent radii plus 0.1 Å, and hollows of different stacking aren't told apart. Wavenumbers are with the slab held still, so by the reduced mass the stretch of a bond to one of its atoms is too low, by up to about half where that atom is much the lighter. The layer is held still too, so the stretch of a heavy atom's bond to one of its light atoms can be several times too low. The layer's copies are spectators, and whatever the equation names is added to them. Every structure has that same count, which stay whole on the slab but are arranged anew, and its energy is taken against the layer alone, as its own search arranged it, which needn't be the lowest way. What is added can squeeze the spectators into the rest of a small cell, which can cost more than on a wide face at this coverage. Only a metal atom that is added, bare or in a complex, may bond to spectators, and not if one of its ligands is their like. Any other bond to one counts as another species, and so as another step. Whether such a layer would form, or last at a process's temperature, isn't tested here. Each reactant and product is at its lowest found, in a cell of its own with the whole layer. But Ru(C2H5)Cp(CO)2* was sought by landing the free molecule, so a lower form may lie behind a barrier. A path may pass through such a form, and the values still count from the given one.", "the_layer_alone_in_rev-vdW-DF2": {"copies_by_their_bonds": {"C to 1 Ru (×4); C to 2 Ru": 2, "C to 1 Ru (×5)": 1}}, "search": "The learned potential PET-MAD began 18 scans and 40 guesses with the bonds half made, tried tops in 80 further arrangements of the spectators, and refined the lowest. DFT tried 3 of its lowest paths, and a lower one may exist. Moves between sites, of the spectators too, are taken to be faster than the step.", "known_errors": ["Against 15 barriers of small molecules on Ru, Rh, Ir and NiAl, derived from measurements (three are those of functionals that match molecular beams, one of them RPBE), the mean absolute error was 0.41 eV (46% of the mean size) in rev-vdW-DF2, 0.50 (55%) in r²SCAN+rVV10, 0.35 (39%) in optB88-vdW and 0.16 (18%) in RPBE. On average rev-vdW-DF2 put the 7 from the gas 0.56 eV (77%) too low, the 5 splittings on the surface 0.29 eV (31%) too low and the 3 recombinations 0.28 eV (22%) too high. In rev-vdW-DF2, 29 differences between them of over 0.2 eV (0.87 on average) were 58% off, and 86% had the right sign. So rev-vdW-DF2 missed our pass mark (0.2 eV and 25%, with differences under 50% off and 85% right in sign). RPBE met it. Trends between faces are barely tested. No measured case had a halogen, a precursor or a large ligand, or was on Mo or a silicide.", "In all 26 whole reactions that were checked against tabulated enthalpies (of metal halides, carbonyls and RuO₄), all four methods put the way from the gaseous precursor to the film too far uphill, by a mean 1.6 to 1.9 eV a molecule (47% to 57% of the mean size). Their spread doesn't show this error, and how it's shared among the steps is unknown.", "That check is of clean faces. Among spectators only two values were checked, water's binding among O on Ru and CO's barrier to burning among O on Rh (with 0.44 of a layer, against the measured 0.5), and the mean absolute error was 0.18 eV (20% of the mean size) in rev-vdW-DF2, 0.33 (37%) in r²SCAN+rVV10, 0.18 (21%) in optB88-vdW and 0.27 (30%) in RPBE. These are too few for a pass.", "A lower arrangement may exist. A fragment that is no step's reactant has seldom had such a start.", "Of 161 random states and tops on covered faces, a search twice as long from another seed found one lower by over 0.1 eV for 29 (18%), by 1.12 eV at most, and only a higher one for 25. It found one for 1 of the 2 that had none.", "In 14 random cases with no spin in the narrower cells, VASP's r²SCAN+rVV10 gave the saddles' heights over their two ends within 0.008 eV of this program's on average (1.0% of their mean size), and 0.04 eV at worst."], "outcome": "The top is a saddle that was converged on DFT's forces, with a negative curvature along its mode. DFT relaxations from its two sides gave the structures before and after it. Those could stop at 0.05 eV/Å, so either may be a shelf and no true minimum.", "top_above_the_reactants_eV": {"covered": {"rev-vdW-DF2": 0.02, "r²SCAN+rVV10": 0.0, "optB88-vdW": 0.04, "RPBE": 0.08, "range": "0.08 eV, of values near zero (0.04 eV without RPBE)"}}, "top_above_the_free_molecule_eV": {"covered": {"rev-vdW-DF2": -3.11, "r²SCAN+rVV10": -3.55, "optB88-vdW": -3.15, "RPBE": -0.46, "range": "3.09 eV, 120% of their mean size (0.44 eV without RPBE)", "signs": "agree"}, "clean": {"rev-vdW-DF2": -3.19, "r²SCAN+rVV10": -3.74, "optB88-vdW": -3.13, "RPBE": -0.68}}, "rise_of_the_top_from_the_clean_face_eV": {"rev-vdW-DF2": 0.08, "r²SCAN+rVV10": 0.19, "optB88-vdW": -0.02, "RPBE": 0.22, "range": "0.24 eV, 188% of their mean size (0.21 eV without RPBE)", "signs": "too near zero to tell"}, "entrance": "PET-MAD pressed the molecule through the layer onto the slab and lifted it off in several ways, and DFT relaxed only the highest point of the lowest one or two, with the height of its centre held and springs that keep its bonds from stretching far, which can raise it. A point whose layer then moved by over 0.8 Å is passed over, so the easiest way in may be lower. It lay 3.8 Å from the slab, and at -0.28 eV against the free molecule in rev-vdW-DF2. So no clear barrier over the gas was seen, but the potential may hide one further in.", "rates": {"about": "By transition-state theory, at kT/h over the highest in free energy of the top and the two sides, with no tunnelling, diffusion or count of equivalent paths. Where two fragments meet, a constant is per site, and is to be multiplied by both coverages. The adsorbate's atoms vibrate harmonically on a rigid slab, with imaginary modes and those under 50 cm⁻¹ raised to that, which understates the entropy of what is loosely bound. They leave out the layer's own vibrations and the entropy of its arrangements. The products apart have no energy here, so no rise to them is counted.", "°C": [200, 300, 400], "forward": {"rev-vdW-DF2_zero_point_change_to_the_top_eV": -0.01, "rev-vdW-DF2_prefactor_over_the_top_at_300_°C_per_s": "3.5e+12", "log10_rate_constant_per_s": {"rev-vdW-DF2": [12.4, 12.4, 12.5], "r²SCAN+rVV10": [12.6, 12.6, 12.6], "optB88-vdW": [12.2, 12.3, 12.3], "RPBE": [11.8, 11.9, 12.0], "range": [0.8, 0.7, 0.6], "range_without_RPBE": [0.4, 0.3, 0.3]}}, "from_the_gas": {"about": "Of an ideal gas that is trapped at every collision, and then either leaves or takes this step, on 15 sites a nm². It assumes a free way to where the path begins, which may be a ready hole in the layer, so the real chance may be orders of magnitude lower.", "collisions_per_site_and_s_at_10_Pa": [5100.0, 4600.0, 4300.0], "log10_chance_per_collision_if_the_way_in_is_free": {"rev-vdW-DF2": [0.0, 0.0, 0.0], "r²SCAN+rVV10": [0.0, 0.0, 0.0], "optB88-vdW": [0.0, 0.0, 0.0], "RPBE": [-1.7, -2.5, -3.0], "range": [1.7, 2.5, 3.0], "range_without_RPBE": [0.0, 0.0, 0.0]}}}, "in_rev-vdW-DF2": {"apart": {"Ru(C2H5)Cp(CO)2*": "Ru to 2 Ru; C to 1 Ru (×2); O to 1 Ru"}, "along_the_path": {"before": {"eV_against_the_top_on_the_structures_mesh": -0.02, "parting_Ru1–C21_Å": 2.17, "bonded": "Ru to 2 Ru; C to 1 Ru (×2); O to 1 Ru"}, "top": {"eV_against_the_top_on_the_structures_mesh": 0.0, "parting_Ru1–C21_Å": 2.44, "bonded": "Ru to 2 Ru; C to 2 Ru; O to 1 Ru; C to 1 Ru"}, "after": {"eV_against_the_top_on_the_structures_mesh": -0.23, "parting_Ru1–C21_Å": 3.63, "bonded": "Ru to 3 Ru; C to 2 Ru (×2); O to 1 Ru"}}, "at_the_top": {"bonds_to_the_slab_Å": {"Ru1–Ru(s)": [2.62, 2.86], "C19–Ru(s)": [1.98, 2.53], "O20–Ru(s)": [2.27], "C21–Ru(s)": [1.9]}, "own_bonds_Å": {"Ru1–C2": 2.21, "C2–C5": 1.52, "Ru1–C9": 2.28, "Ru1–C11": 2.28, "C9–C11": 1.43, "Ru1–C13": 2.25, "C11–C13": 1.44, "Ru1–C15": 2.27, "C13–C15": 1.42, "Ru1–C17": 2.27, "C9–C17": 1.44, "C15–C17": 1.42, "Ru1–C19": 1.98, "C19–O20": 1.23, "Ru1–C21": 2.44, "C21–O22": 1.19}, "bader_charge_e": -0.69, "bader_charges_e": {"Ru1": 0.62, "C2": -0.12, "C5": 0.03, "C9": -0.12, "C11": -0.12, "C13": -0.1, "C15": -0.07, "C17": -0.11, "C19": 0.55, "O20": -1.13, "C21": 0.7, "O22": -1.14}, "work_function_eV": {"the_layer_alone": 3.99, "with_it": 3.9}, "wavenumbers_cm-1": "82i 42 52 61 76 95 115 126 129 150 166 212 253 268 273 297 305 313 337 406 415 433 460 474 555 561 568 709 791 799 806 816 831 884 904 930 947 987 999 1011 1039 1048 1103 1153 1224 1245 1329 1343 1343 1401 1408 1419 1422 1426 1499 1763 2889 2946 2970 2996 3019 3033 3094 3134 3140 3156", "to_the_nearest_spectators_Å": ["H6–H(l) 2.01", "O22–H(l) 2.50", "C9–H(l) 2.76"], "structure_Å": "Ru1 0.00 0.00 2.10; C2 -1.38 -1.21 3.33; H3 -0.73 -1.80 3.99; H4 -1.91 -0.45 3.92; C5 -2.37 -2.13 2.63; H6 -2.93 -1.63 1.83; H7 -1.86 -2.98 2.15; H8 -3.10 -2.54 3.35; C9 1.11 1.97 2.39; H10 1.04 2.81 1.69; C11 2.08 0.92 2.31; H12 2.85 0.82 1.54; C13 1.84 0.02 3.40; H14 2.40 -0.89 3.61; C15 0.76 0.54 4.17; H16 0.34 0.08 5.06; C17 0.29 1.73 3.54; H18 -0.54 2.35 3.89; C19 0.45 -1.86 1.59; O20 0.97 -2.90 2.01; C21 -2.16 1.07 1.74; O22 -2.92 1.23 2.64; Ru(s) -0.31 -1.29 -0.15; Ru(s) -1.52 1.11 -0.05; Ru(s) 1.04 -3.62 -0.15; H(l) -4.48 -0.37 1.59; H(l) -3.90 3.53 2.51; H(l) 2.78 4.17 2.63"}}, "notes": ["Ru(C2H5)Cp(CO)2* is bound differently on the clean face (Ru to 4 Ru; C to 1 Ru (×4); O to 1 Ru (×2); C to 3 Ru), so the two faces' values are of unlike states."], "run_times": ["a search for a fragment's layers with the learned potential PET-MAD (200 atoms): 5,025 s on 16 vCPUs (AMD EPYC).", "anneals by molecular dynamics, and relaxations with a learned potential, and not DFT (130 atoms): 131 s on one shared H100.", "relaxations with a learned potential, and not DFT (130 atoms): 1 s on one shared H100.", "rev-vdW-DF2 relaxation of a slab in our DFT code, 4 runs (130 atoms): 871 to 1,435 s each on 16 vCPUs (AMD EPYC).", "rev-vdW-DF2 single point on a slab in our DFT code, with a search for lower electronic states, 3 runs (130 to 152 atoms): 138 to 1,315 s each on 16 vCPUs (AMD EPYC, Intel Xeon).", "a search for a fragment's poses with the learned potential PET-MAD (122 atoms): 2,779 s on 16 vCPUs (AMD EPYC).", "a search for a step's saddles with the learned potential PET-MAD, 2 runs (122 to 152 atoms): 951 to 2,174 s each on 16 vCPUs (AMD EPYC).", "a search for a fragment's poses among spectators with the learned potential PET-MAD (152 atoms): 1,951 s on 16 vCPUs (Intel Xeon).", "rev-vdW-DF2 search for a saddle and its ends in our DFT code, with the learned potential PET-MAD choosing the steps (152 atoms): 2,580 s on 16 vCPUs (Intel Xeon).", "r²SCAN+rVV10 single point on a slab in our DFT code, with a search for lower electronic states, 2 runs (130 to 152 atoms): 363 to 407 s each on 16 vCPUs (AMD EPYC, Intel Xeon).", "optB88-vdW single point on a slab in our DFT code, with a search for lower electronic states, 2 runs (130 to 152 atoms): 110 to 126 s each on 16 vCPUs (AMD EPYC).", "RPBE single point on a slab in our DFT code, with a search for lower electronic states, 2 runs (130 to 152 atoms): 75 to 96 s each on 16 vCPUs (AMD EPYC).", "rev-vdW-DF2 force constants of an adsorbate by finite differences in our DFT code, 4 runs (152 atoms): 1,360 to 1,896 s each on 16 vCPUs (AMD EPYC, Intel Xeon)."]}